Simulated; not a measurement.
{"formula": "ScTaO4", "space_group": "C2/c", "property": "relaxed structure and formation energy", "method": {"name": "r²SCAN", "program": "dft", "known_error": "On oxides and halides in our tests, it missed measured formation enthalpies by 0.07 eV per atom and volumes by 1% on average. Its competing phases and elements may have used any of our builds. Put on one zero, their energies agreed within 0.13 meV per atom in nine of ten, but about one magnetic run in fifty ended in another state."}, "notes": ["A learned potential took the relaxation's first steps, and DFT finished it. No distortion of lower symmetry was looked for, except any that an order of spins or orbitals brings, so the crystal may be unstable against one.", "The values with spin–orbit coupling rest on a further run, with no atom moved. All the others leave it out.", "The hull is built from a list of measured and predicted phases of these elements, in the same method. Most of those were relaxed by a learned potential and then loosely by DFT, which in a few left the potential's cell as it was.", "In our tests the cohesive energies of 22 transition metals missed by 0.4 eV per atom on average, and a compound carries its elements' errors in proportion.", "A label such as O1 counts that element's sites, in the structure's order.", "The formation energy is relative to hcp Sc (ferromagnetic in r²SCAN, unlike the real metal; the moments lower that metal by about 40 meV per Sc atom), bcc Ta and O₂ molecules.", "In a wide-gap oxide of Ti, V, Nb, Ta, Mo or W, the gap in r²SCAN is typically 0 to 15% below the measured edge of absorption, by our tests."], "values": {"formation_energy_eV_per_atom": -3.429, "energy_above_hull_meV_per_atom": 52, "cohesive_energy_eV_per_atom": 7.32, "band_gap_eV": 4.27, "gap_is_direct": false, "least_direct_gap_eV": 4.43, "density_g_per_cm3": 7.29, "volume_Å3_per_atom": 11.0, "magnetic_order": "none", "formation_energy_with_spin_orbit_eV_per_atom": -3.427, "band_gap_with_spin_orbit_eV": 4.26, "least_direct_gap_with_spin_orbit_eV": 4.42, "dimensions_of_bonding": 3, "is_polar": false, "nearest_neighbours_Å": {"Ta–O": 1.87, "Sc–O": 2.12}, "neighbours": {"Sc": "8 O at 2.12 to 2.43 Å", "Ta": "6 O (2 at 1.87, 2 at 1.95 and 2 at 2.26 Å) [2 more O at 2.90 Å]", "O1": "1 Ta at 1.87 Å and 2 Sc at 2.12 and 2.26 Å", "O2": "2 Ta at 1.95 and 2.26 Å and 2 Sc at 2.17 and 2.43 Å"}, "shortest_distances_of_other_pairs_Å": {"Ta–Ta": 3.32, "Sc–Ta": 3.4, "Sc–Sc": 3.54}, "lowest_mixture_of_other_formulas": [{"formula": "Ta2O5", "space_group": "C2/c", "share_of_atoms": 0.583, "formation_energy_eV_per_atom": -3.09, "structure_is_by_analogy": true}, {"formula": "Sc2O3", "space_group": "Ia-3", "share_of_atoms": 0.417, "formation_energy_eV_per_atom": -3.857, "structure_is_from": "the Materials Project"}], "energy_above_that_mixture_meV_per_atom": -19}, "structure": {"cell": {"a": 6.764, "b": 10.605, "c": 4.931, "beta": 131.73}, "sites": [["Sc", "4e", 0, 0.1337, 0.25], ["Ta", "4e", 0, 0.6047, 0.25], ["O", "8f", 0.1758, 0.2876, 0.67], ["O", "8f", 0.2486, 0.4665, 0.2367]], "relaxed_in": "r²SCAN", "before_relaxation": {"source": "a calculated one from the Alexandria database", "space_group": "C2/c", "cell": {"a": 6.808, "b": 10.759, "c": 4.968, "beta": 131.59}, "sites": [["Sc", "4e", 0, 0.1349, 0.25], ["Ta", "4e", 0, 0.6031, 0.25], ["O", "8f", 0.1749, 0.2887, 0.669], ["O", "8f", 0.2483, 0.4659, 0.2398]]}}, "notes_on_the_results": {"notes": ["Through its 8 O, Sc shares edges with 4 Sc and 4 Ta, and corners with 4 Ta. Through its 6 O, Ta shares edges with 4 Sc and 2 Ta, and corners with 4 Sc.", "The crystal lies 52 meV per atom above another structure of this formula, one from the Materials Project in space group P2/c. That structure has a formation energy of −3.481 eV per atom and 11.6 Å³ per atom, and is listed with 12 atoms in its primitive cell. On its own mesh of k-points, that structure's gap is 4.7 eV in r²SCAN. The Materials Project or the COD lists a sample in that space group.", "The relaxed crystal is itself among the listed phases, one built by analogy with a form of LuTaO₄.", "No moments survive from a start with parallel spins.", "The band gap is indirect, from a point near k = (0.18, 0, −0.14) to a point near k = (0.07, 0, 0.4). The least direct gap lies at the zone-boundary point k = (0, 1, 0). Here k is in the reciprocal axes of the conventional cell."]}, "run_times": {"relaxation_and_ground_state": ["The learned potential PET-MAD, first guess at the structure, which DFT may not use (12 atoms): 11 s on 4 vCPUs (Intel Xeon).", "r²SCAN single point, 3 runs (12 atoms): from 7 s (45 k-points) to 18 s (288 k-points) on 4 vCPUs (AMD EPYC), summing to 35 s.", "r²SCAN relaxation (12 atoms, 75 k-points, 7 steps): 14 s on 4 vCPUs (AMD EPYC).", "r²SCAN single point with band energies (12 atoms, 75 k-points, bands at 125 k-points): 7 s on 16 vCPUs (AMD EPYC).", "r²SCAN single point with band energies, 2 runs (12 atoms, 75 k-points): 8 s (bands at 15 k-points) and 10 s (bands at 28 k-points) on 4 vCPUs (AMD EPYC).", "r²SCAN+SOC single point with band energies (12 atoms, 45 k-points, bands at 12 k-points): 8 s on 16 vCPUs (AMD EPYC).", "Together these used 9.2 vCPU-minutes."]}}